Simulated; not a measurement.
{"formula": "TiIrPt2", "space_group": "P4/mmm", "property": "plasma frequency and Fermi velocity", "method": {"name": "r²SCAN", "program": "The DFT code and BoltzTraP2 26.3.1", "known_error": "In our tests on 28 metals, its plasma frequencies missed the measured ones by 13% in the median and were mostly too high, most of all in the magnets Fe and FeSn, at 1.7 and 2.6 times the measured."}, "notes": ["BoltzTraP2 interpolated the bands from 320 irreducible k-points. The sums over the Fermi surface are at 300 K, without spin–orbit coupling. The plasma frequency is Drude's, unscreened. All electrons are taken to have one mean free path λ, which isn't calculated. Correlations that make electrons heavier are left out."], "values": {"plasma_frequency_eV": 4.61, "rms_fermi_velocity_1e5_m_per_s": 4.5, "resistivity_times_mean_free_path_1e-16_ohm_m2": 11.3, "lowest_plasma_frequency_eV": 4.36, "highest_plasma_frequency_eV": 5.08, "resistivity_times_mean_free_path_along_best_axis_1e-16_ohm_m2": 9.27, "resistivity_times_mean_free_path_along_worst_axis_1e-16_ohm_m2": 12.7}, "structure": {"cell": {"a": 3.86, "c": 3.954}, "sites": [["Ti", "1a", 0, 0, 0], ["Ir", "1c", 0.5, 0.5, 0], ["Pt", "2e", 0, 0.5, 0.5]], "relaxed_in": "r²SCAN", "starting_structure": "a calculated one from the Alexandria database"}, "ground_state": {"method": "r²SCAN", "program": "dft", "energy_above_hull_meV_per_atom": 18, "magnetic_order": "none"}, "notes_on_the_results": {"notes": ["The plasma frequency is 4.36 eV in the ab plane and 5.08 along c, with a root mean square of 4.61. On their own k-mesh, these sums have 0.59 states per eV and atom at the Fermi level.", "The resistivity times λ is 12.7 × 10⁻¹⁶ Ω m² in the ab plane and 9.27 along c, with a harmonic mean of 11.3."]}, "run_times": {"this_property": ["r²SCAN single point with band energies, 3 runs (4 atoms, 686 k-points): from 10 s (bands at 128 k-points) to 15 s (bands at 320 k-points) on 4 vCPUs (AMD EPYC), summing to 35 s.", "BoltzTraP2, band interpolation and Boltzmann transport, 2 runs (4 atoms, 7 bands): 10 s (128 irreducible k-points) and 12 s (320 irreducible k-points) on 4 vCPUs (Intel Xeon).", "Together these used 3.8 vCPU-minutes."]}}